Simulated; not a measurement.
{"formula": "Cu3ScTe4", "space_group": "P-43m", "property": "orbital make-up of the electronic states", "method": {"name": "r²SCAN+rVV10, with Löwdin's projections of the states", "program": "our DFT code", "known_error": "In our tests on 61 crystals, our DFT code and VASP agreed within 0.05 eV on a centre and 1 point on a share nine times in ten, but another choice of orbitals often changes a share by 10 to 60% of itself, and typically moves a centre by 0.1 eV, or by 0.3 for an early metal's d and 0.7 for a metal's p."}, "notes": ["Our DFT code projects the states on free atoms' orbitals, made orthogonal by Löwdin's method, and our own script averages over energy, so counts and shares are approximate.", "A shell's centre is the mean energy of the middle 80% of its filled states, over all its element's atoms, and its marks are the means around their 10% and 90% points. Its count includes its share of the bonds, so a formally empty shell has one too.", "Energies are from the Fermi level, and states are counted down to −12 eV, or −17 for Sc 3d, Te 5s and Te 5p. A shell may have gaps between its marks, so its centre is a mean and needn't be a level. Weight in a distant band can pull a mark far out, and the centre too.", "Densities of states are of both spins, and are converged to about 5%, except beside narrow peaks and in dips. Those at the Fermi level are averaged over about 0.1 eV, so beside a steep edge they take in its tail.", "The rest of the states lies in shells that aren't named, such as most elements' outer s, or in no orbital, as between the atoms. Most metals' empty p shells aren't projected on, so their neighbours' counts and shares take in part of that weight.", "The d shell of Sc is wide enough to take in part of the neighbours' states, so its weight in the filled states and at the Fermi level can be too high.", "These states are calculated without spin–orbit coupling, which would split Te 5p."], "values": {"filled_shells": {"Cu 3d": {"electrons_per_atom": 9.7, "centre_eV": -2.53, "lower_mark_eV": -3.4, "upper_mark_eV": -1.3}, "Sc 3d": {"electrons_per_atom": 1.9, "centre_eV": -1.94, "lower_mark_eV": null, "upper_mark_eV": -0.4}, "Te 5s": {"electrons_per_atom": 1.8, "centre_eV": -10.95, "lower_mark_eV": -11.5, "upper_mark_eV": -7.0}, "Te 5p": {"electrons_per_atom": 4.5, "centre_eV": -2.47, "lower_mark_eV": -4.5, "upper_mark_eV": -0.5}}, "states_at_the_fermi_level_per_eV_per_atom": 0.89, "mean_states_per_eV_per_atom_in_ranges_from_the_fermi_level": {"−1.5 to 0 eV": 0.99, "−0.3 to 0 eV": 0.9, "0 to 0.3 eV": 0.59, "0 to 1.5 eV": 0.17}, "shares_at_the_fermi_level_percent": {"Te 5p": 62, "Cu 3d": 22, "Sc 3d": 11, "Te 5s": 1, "the rest": 4}, "states_at_the_fermi_level_per_eV_per_atom_of_its_element": {"Cu 3d": 0.53, "Sc 3d": 0.75, "Te 5s": 0.011, "Te 5p": 1.11}}, "structure": {"cell": {"a": 5.87}, "sites": [["Cu", "3c", 0, 0.5, 0.5], ["Sc", "1b", 0.5, 0.5, 0.5], ["Te", "4e", 0.2292, 0.2292, 0.2292]], "relaxed_in": "r²SCAN+rVV10", "starting_structure": "a calculated one from the Alexandria database"}, "ground_state": {"method": "r²SCAN+rVV10", "program": "our DFT code", "energy_above_hull_meV_per_atom": 116, "magnetic_order": "none"}, "notes_on_the_results": {"notes": ["Part of Sc 3d lies far down, among the s bands, which pull its lower mark down to −6.6 eV, so that isn't given as a value.", "Within 1.5 eV of the Fermi level the density of states, per eV and atom and averaged over about 0.1 eV, is highest (1.30) at −1.45 eV. It stays above half of that from −2.12 to −0.58 eV, which reaches beyond those 1.5 eV. Within 1.5 eV of the Fermi level it is lowest (0.000) at +1.35 eV."]}, "run_times": {"this_property": ["Our DFT code, r²SCAN+rVV10 single point with density of states (8 atoms, 6×6×6 k-mesh, 11×11×11 k-mesh for the density of states): 58 s on 4 vCPUs (Intel Xeon)."]}}